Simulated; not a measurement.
{"formula": "Ba2MgSi2O7", "space_group": "C2/c", "property": "Seebeck coefficient against doping and temperature", "of": {"carriers": "holes"}, "method": {"name": "Boltzmann equation at a constant relaxation time, on r²SCAN's bands with spin–orbit coupling", "program": "The DFT code and BoltzTraP2 26.3.1", "known_error": "In our only tests with gaps over 1 eV in r²SCAN, on three oxides and TiCoSb, whose gaps reach 2.2 eV, it fell short of all 14 measured coefficients, typically by a third."}, "notes": ["BoltzTraP2 interpolated the bands from 133 k-points that symmetry leaves distinct, and misses further points near the edges by about 2 meV.", "Each mass is that of one parabolic band with as many holes and the same conductivity or Seebeck coefficient.", "The values without an axis are for grains of all orientations side by side. In so low a symmetry the axes are the conductivity's principal ones, which are found anew at each doping and temperature.", "While one sign of carrier conducts, the coefficient depends on how the relaxation time changes with energy, and not on its length. The second set of values has scattering in proportion to the density of states, which in doped crystals missed measurements by more, nearly always falling short, and sometimes had the wrong sign.", "Doping only moves the Fermi level in the static crystal's bands, which is crude at 10²¹ per cm³. Phonon drag and polarons are left out, and whether the crystal can be so doped or so heated isn't calculated.", "The remaining notes are on the crystal's structure and ground state.", "The gap in r²SCAN is typically 20 to 30% too narrow, by our tests."], "caution": "Some of these results are doubtful; see the notes after them.", "values": {"net_doping_per_cm3": [1e+18, 1e+19, 1e+20, 1e+21], "seebeck_coefficient_microvolt_per_K": {"300 K": [698, 500, 304, 123], "600 K": [780, 581, 383, 190], "900 K": [822, 624, 426, 230]}, "seebeck_coefficient_with_scattering_by_density_of_states_microvolt_per_K": {"300 K": [647, 449, 252, 69], "600 K": [729, 530, 332, 140], "900 K": [778, 579, 381, 185]}, "seebeck_coefficient_by_axis_microvolt_per_K": {"best conducting": {"300 K": [692, 494, 296, 112], "600 K": [764, 566, 368, 173], "900 K": [805, 606, 408, 210]}, "second": {"300 K": [702, 504, 308, 132], "600 K": [793, 595, 397, 206], "900 K": [835, 637, 439, 242]}, "third": {"300 K": [729, 531, 334, 154], "600 K": [813, 615, 417, 224], "900 K": [857, 658, 460, 264]}}, "conductivity_over_relaxation_time_1e18_per_ohm_m_s": {"300 K": [0.0057, 0.057, 0.56, 4.5], "600 K": [0.0035, 0.035, 0.34, 3.0], "900 K": [0.0024, 0.024, 0.23, 2.2]}, "conductivity_over_relaxation_time_by_axis_1e18_per_ohm_m_s": {"best conducting": {"300 K": [0.011, 0.11, 1.0, 8.1], "600 K": [0.006, 0.059, 0.58, 5.0], "900 K": [0.0037, 0.037, 0.37, 3.3]}, "second": {"300 K": [0.0048, 0.048, 0.47, 3.9], "600 K": [0.0032, 0.032, 0.31, 2.8], "900 K": [0.0023, 0.023, 0.23, 2.1]}, "third": {"300 K": [0.0017, 0.017, 0.17, 1.6], "600 K": [0.0014, 0.014, 0.13, 1.3], "900 K": [0.0011, 0.011, 0.11, 1.0]}}, "fermi_level_below_the_valence_band_top_eV": {"300 K": [-0.16, -0.1, -0.04, 0.04], "600 K": [-0.37, -0.25, -0.13, 0.0], "900 K": [-0.61, -0.43, -0.25, -0.07]}, "conductivity_mass_in_electron_masses": {"300 K": [4.9, 4.9, 5.0, 6.2], "600 K": [8.1, 8.1, 8.2, 9.3], "900 K": [12, 12, 12, 13]}, "seebeck_mass_in_electron_masses": {"300 K": [4.9, 4.9, 4.9, 4.6], "600 K": [4.6, 4.6, 4.6, 4.4], "900 K": [4.3, 4.3, 4.2, 4.1]}, "highest_power_factor_over_relaxation_time_1e10_W_per_m_K2_s": {"300 K": 7.6, "600 K": 11, "900 K": 11}, "doping_at_that_power_factor_per_cm3": {"300 K": 5e+20, "600 K": 1e+21, "900 K": 1e+21}, "seebeck_coefficient_at_that_power_factor_microvolt_per_K": {"300 K": 173, "600 K": 190, "900 K": 230}, "gap_of_these_bands_eV": 5.23}, "structure": {"cell": {"a": 8.429, "b": 10.739, "c": 8.463, "beta": 110.77}, "sites": [["Ba", "8f", 0.2264, 0.0437, 0.4742], ["Mg", "4e", 0, 0.7417, 0.25], ["Si", "8f", 0.1145, 0.2835, 0.1367], ["O", "4e", 0, 0.3343, 0.25], ["O", "8f", 0.0291, 0.3523, 0.9551], ["O", "8f", 0.1105, 0.1337, 0.132], ["O", "8f", 0.1983, 0.1567, 0.7673]], "relaxed_in": "r²SCAN", "starting_structure": "a calculated one from the Materials Project"}, "ground_state": {"method": "r²SCAN", "program": "dft", "energy_above_hull_meV_per_atom": 0, "magnetic_order": "none"}, "notes_on_the_results": {"notes": ["The bands have a gap of 5.23 eV, against a gap of 5.23 eV without spin–orbit coupling.", "Within 0.3 eV of their top, the valence bands have maxima at the zone-boundary point k = (0, 1, 0) (one valley), at the zone-boundary point k = (0, 1, 0) (one valley, 0.16 eV lower) and at the zone-boundary point k = (0, 1, 0) (one valley, 0.20 eV lower). Here k is in the reciprocal axes of the conventional cell. Valleys with a barrier of under 15 meV between them count as one.", "The highest power factor is sought among the dopings of 10¹⁷ to 10²¹ per cm³ that give the coefficient the carriers' own sign, and leave the Fermi level within 0.5 eV of the gap. At 600 and 900 K it is still rising at one of those limits."]}, "run_times": {"this_property": ["r²SCAN+SOC single point with band energies, 3 runs (24 atoms, 30 k-points): from 33 s (bands at 39 k-points) to 68 s (bands at 92 k-points) on 16 vCPUs (AMD EPYC), summing to 2.4 min.", "BoltzTraP2, band interpolation and Boltzmann transport (24 atoms, 19 bands, 133 irreducible k-points): 7 s on 4 vCPUs (AMD EPYC).", "BoltzTraP2, band interpolation and search for valleys (24 atoms, 19 bands, 133 irreducible k-points): 3 s on 4 vCPUs (AMD EPYC).", "Together these used 38 vCPU-minutes."]}}